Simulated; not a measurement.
{"formula": "Cs3NpSe4", "space_group": "Cmmm", "property": "Bader charges", "method": {"name": "r²SCAN+rVV10, with Bader's analysis of the density", "program": "our DFT code", "known_error": "In our tests on over 100 crystals, our DFT code's and VASP's mean charges of an element differed by 0.01 e in the median, and by about 0.3 e at most, in perchlorates, where our DFT code's match a calculation with all the electrons."}, "notes": ["Sites are numbered by element in the order of the structure's list, and are given only where an element's atoms differ by 0.05 e or more.", "A Bader charge is not an oxidation state: in a salt it's usually smaller, and in an alloy it also counts how the atoms share the space.", "Our own script averages the atoms' charges, and gives any maximum of the density on a bond between two like atoms of a non-metal or metalloid to those atoms.", "The values leave out spin–orbit coupling.", "The remaining notes are on the crystal's structure and ground state.", "A partly filled 5f shell has several states in r²SCAN, and a calculation can end in one that is up to 0.1 eV per atom above the lowest, with another gap and another ranking of the magnetic orders.", "The ground state's moments on neptunium are the spins alone, without the orbital moments that spin–orbit coupling brings. The real moments on neptunium, and their order, may be quite different, or they may vanish.", "r²SCAN puts the filled 5f levels of neptunium too high and the empty ones too low, so the real gap may be much wider than r²SCAN's.", "r²SCAN+rVV10 can choose the wrong magnetic order, or give one to a crystal that really has none."], "caution": "The crystal's structure or ground state is in some doubt; see the notes after the results.", "structure": {"cell": {"a": 9.945, "b": 14.046, "c": 4.411}, "sites": [["Cs", "2a", 0, 0, 0], ["Cs", "4f", 0.25, 0.25, 0.5], ["Np", "2b", 0.5, 0, 0], ["Se", "4h", 0.3091, 0, 0.5], ["Se", "4i", 0, 0.3125, 0]], "relaxed_in": "r²SCAN+rVV10", "starting_structure": "a calculated one from the Alexandria database"}, "values": {"mean_charges_e": {"Cs": 0.77, "Np": 1.9, "Se": -1.06}, "charges_of_unlike_sites_e": {"Cs1": 0.82, "Cs2": 0.75, "Se1": -1.14, "Se2": -0.98}, "mean_basin_volumes_Å3": {"Cs": 40.5, "Np": 20.6, "Se": 40.4}}, "ground_state": {"method": "r²SCAN+rVV10", "program": "our DFT code", "energy_above_hull_meV_per_atom": 99, "magnetic_order": "antiferromagnetic"}, "notes_on_the_results": {"notes": ["The remaining notes are on the crystal's structure and ground state.", "The ground state's band edges weren't searched for again with spin–orbit coupling, so its gap with that may be too wide."]}, "run_times": {"this_property": ["Our DFT code, r²SCAN+rVV10 single point with Bader charges (32 atoms, 48 k-points, spin-polarised): 5.6 min on 16 vCPUs (Intel Xeon)."]}}